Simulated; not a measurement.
{"formula": "Li2ZrSe2S", "space_group": "Immm", "property": "band gap", "method": {"name": "HSE06, without phonons or spin–orbit coupling, but for the values that name the coupling", "program": "dft", "known_error": "In our tests on 150 semiconductors to which it gave 1 to 4 eV, HSE06 missed the measured gap by 0.3 eV on average, and was up to about 1 eV too narrow in ionic ones."}, "notes": ["In our tests on 16 gaps under 4 eV, HSE06 with the coupling was 0.2 eV narrower than measured on average, and it can be 1 eV narrower in an ionic crystal.", "Coordinates of k are in the reciprocal axes of the conventional cell."], "values": {"band_gap_eV": 1.32, "gap_type": "indirect", "valence_top_at": "Γ", "conduction_bottom_at": "zone-boundary point k = (0.5, 0, 0.5)", "least_direct_gap_eV": 1.75, "least_direct_gap_at": "zone-boundary point k = (0, 0, 1)", "band_gap_with_spin_orbit_eV": 1.24}, "structure": {"cell": {"a": 3.821, "b": 5.208, "c": 11.884}, "sites": [["Li", "4i", 0, 0, 0.3552], ["Zr", "2a", 0, 0, 0], ["Se", "4j", 0.5, 0, 0.159], ["S", "2d", 0.5, 0, 0.5]], "relaxed_in": "r²SCAN", "starting_structure": "a calculated one, made by putting other elements into a structure from the Materials Project or the Crystallography Open Database and relaxing it with the learned potential PET-OMat"}, "ground_state": {"method": "r²SCAN", "program": "dft", "energy_above_hull_meV_per_atom": 27, "band_gap_eV": 0.92, "magnetic_order": "none"}, "notes_on_the_results": {"notes": ["The gap with spin–orbit coupling is HSE06's, less the 0.08 eV that the coupling takes from the gap in r²SCAN on this structure.", "The remaining notes are on the crystal's structure and ground state.", "The crystal's relaxation began in space group C2/m with 6 atoms in the primitive cell, and ended within 0.03 Å of the higher symmetry of space group Immm."]}, "run_times": {"this_property": ["HSE06 single point with band energies (6 atoms, 135 k-points, bands at 8 k-points): 10 s on 16 vCPUs (Intel Xeon).", "r²SCAN+SOC single point with band energies (6 atoms, 135 k-points, with a search for the band edges over many further k-points): 12 s on 16 vCPUs (Intel Xeon).", "Together these used 5.9 vCPU-minutes.", "Of these, the runs added for a study of the band edges with spin–orbit coupling (methods run: r²SCAN+SOC) used 3.2 vCPU-minutes.", "A calculation may also rest on runs that weren't added for it."]}}